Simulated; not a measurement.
{"formula": "C6H6N4O3Pb", "space_group": "P-1", "property": "point defect", "of": {"defect": "Cl on O's site", "site": ["O", "2i", 0.2069, 0.1053, 0.017]}, "method": {"name": "DD-RSH-CAM supercell at one k-point, with the atoms held where r²SCAN+rVV10 left them after a search in PBEsol, and corrected for its size", "program": "VASP 6.6.1, with our DFT code for the band gap and the permittivities, and pydefect 0.10.1 for the correction", "known_error": "Seventeen donors' levels were 0.19 eV from measured ones on average, but the six deeper than 0.1 eV were 0.4 off and the worst 1.7."}, "notes": ["Only the nearest neighbours are listed, so longer bonds may be left out.", "In our tests on nine oxides of Zn, Cd or main-group metals, DD-RSH-CAM's gap was always wider than the measured one, by 0.7 eV on average. So this gap may be too wide, and levels may lie nearer one edge or both than is given.", "The remaining notes are on the crystal's structure and ground state.", "r²SCAN makes azides too stable beside N₂. So an azide can seem stable though the real one would release energy by giving off N₂.", "The gap in r²SCAN+rVV10 is typically 20 to 30% too narrow, by our tests."], "caution": "Some of these results are doubtful; see the notes after them.", "values": {"host_band_gap_eV": 5.04, "stable_charges": [1, 0], "transition_levels": [{"charges": "+1/0", "above_valence_band_eV": null, "below_conduction_band_eV": null}]}, "structure": {"cell": {"a": 6.864, "b": 7.92, "c": 8.559, "alpha": 87.19, "beta": 70.17, "gamma": 69.75}, "sites": [["Pb", "2i", 0.0627, 0.4114, 0.2236], ["C", "2i", 0.1636, 0.9075, 0.6363], ["C", "2i", 0.1626, 0.2216, 0.6051], ["C", "2i", 0.2291, 0.0339, 0.5339], ["C", "2i", 0.3257, 0.6893, 0.4183], ["C", "2i", 0.3478, 0.9822, 0.3655], ["C", "2i", 0.3972, 0.807, 0.3069], ["O", "2i", 0.0701, 0.2532, 0.7622], ["O", "2i", 0.1926, 0.343, 0.51], ["O", "2i", 0.2069, 0.1053, 0.017], ["N", "2i", 0.2088, 0.7389, 0.58], ["N", "2i", 0.21, 0.5351, 0.9174], ["N", "2i", 0.3157, 0.6284, 0.9093], ["N", "2i", 0.4226, 0.7165, 0.9025], ["H", "2i", 0.0662, 0.9442, 0.7672], ["H", "2i", 0.1612, 0.1453, 0.9207], ["H", "2i", 0.2842, 0.9754, -0.0049], ["H", "2i", 0.3615, 0.5504, 0.379], ["H", "2i", 0.4036, 0.0774, 0.283], ["H", "2i", 0.4917, 0.7609, 0.1775]], "relaxed_in": "r²SCAN+rVV10", "starting_structure": "a measured one from the Crystallography Open Database"}, "ground_state": {"method": "r²SCAN+rVV10", "program": "our DFT code", "energy_above_hull_meV_per_atom": 235, "magnetic_order": "none"}, "notes_on_the_results": {"notes": ["Charges from +1 to −1 were calculated, in a supercell of 120 atoms whose images lie 10.6 Å apart. There, at one mean-value k-point, away from Γ, VASP relaxed twelve defect structures with PBEsol, and then, with r²SCAN+rVV10, the best at each charge that the defect held. A relaxation stops, often at its first step in the second functional, once it is predicted to gain under 4 meV more in the first or 8 meV in the second, and that gain is counted. One that runs out of steps may have up to 50 meV left. The size correction (after Kumagai and Oba) uses a static permittivity of 6.1 to 11.1 by axis. Of three sites it is on the one that is lowest at a charge of +1, by 1.09 and 1.15 eV in PBEsol. Its other charges were started only there, and on another site its levels may differ.", "VASP then ran DD-RSH-CAM on two of the defect's structures and on the perfect cell, with the atoms held. Those are the states that were stable in r²SCAN or might become so, and the hybrid hasn't tested any other charge. The valence-band top is the perfect cell's highest level, moved by r²SCAN's step from its k-point to the true top, and the gap of 5.0 eV is DD-RSH-CAM's by our DFT code. These values leave out spin–orbit coupling, which hardly changes the ground state's gap. DD-RSH-CAM's share of exact exchange falls from 100% at short range to 29% at long range, which is the inverse of the crystal's electronic permittivity, and is half way between at 0.4 Å.", "A carrier that is widely spread in r²SCAN isn't shown to be localised in the hybrid. In so small a cell its exchange with itself and the size correction then make its level too deep, so that isn't settled.", "As the Fermi level rises through the gap, the defect's charge goes from +1 to 0. (+1/0) isn't settled, and came out 4.24 eV above the valence-band top and 0.80 eV below the conduction-band bottom. No negative state was found to be stable in the gap.", "Counting from the valence-band top, the study from r²SCAN+rVV10's energies, in HSE06's gap of 3.6 eV, has (+1/0) not settled.", "At a charge of +1, it has 2 H at 1.85 Å, where O had 2 H at 0.98 Å, and lies 0.3 Å off the site, and one H atom has moved 1.2 Å away from the defect's site. At a charge of 0, with one unpaired electron and 70% of the atoms' spin on four C and one O, it has 2 H at 1.83 to 1.85 Å, where O had 2 H at 0.98 Å, and lies 0.4 Å off the site, and one H atom has moved 1.2 Å away from the defect's site.", "At a charge of 0, DD-RSH-CAM leaves a force of 3.6 eV/Å, net of any in the perfect cell, on an atom, so that state might gain up to some tenths of an eV by relaxing. At a charge of 0 the structure wasn't relaxed in the hybrid, and may spread the electron too far in so polar a crystal, so its level may be deeper.", "At a charge of −1 the extra electrons spread widely from each of the search's usual starting structures that settled in PBEsol, whose conduction band lies too low. So four distorted starting structures were relaxed again at a k-point where that band lies 0.06 eV higher. None gave a settled structure with those electrons localised in the gap. A DX centre isn't ruled out."]}, "run_times": {"this_property": ["Our DFT code, r²SCAN DFPT permittivity and Born charges with their ground state (40 atoms, 48 k-points, further k-points of its own for the field's response): 56 s on 16 vCPUs (Intel Xeon).", "Our DFT code, RPA@r²SCAN dielectric matrix at one q-point with its ground state (40 atoms, 2 k-points, 1,708 empty bands, 150 eV screening cutoff): 29 s on 16 vCPUs (AMD EPYC).", "Our DFT code, DD-RSH-CAM single point (40 atoms, 36 k-points): 2.3 min on 32 vCPUs (Intel Xeon).", "Our DFT code, DD-RSH-CAM's screened stand-in single point with band energies (40 atoms, 36 k-points, bands at 3 k-points): 3.9 min on 32 vCPUs (Intel Xeon).", "Our DFT code, r²SCAN single point, 2 runs (40 atoms): 8 s (36 k-points) and 19 s (120 k-points) on 16 vCPUs (AMD EPYC).", "Our DFT code, r²SCAN single point with band energies, 4 runs (40 atoms): from 12 s (36 k-points, bands at 30 k-points) to 23 s (60 k-points, bands at 4 k-points) on 16 vCPUs (AMD EPYC), summing to 77 s.", "Our DFT code, HSE06 single point with band energies (40 atoms, 36 k-points, bands at 3 k-points): 2.5 min on 32 vCPUs (Intel Xeon).", "Our DFT code, r²SCAN DFPT Γ-point phonons, permittivity and Born charges with their ground state (40 atoms, 48 k-points, further k-points of its own for the field's response): 4.3 min on 16 vCPUs (Intel Xeon).", "pydefect, finite-size charge corrections, 22 runs: 2 to 8 s each on 4 vCPUs, summing to 69 s.", "Its runs, timed or not, include those on the perfect crystal, and the semilocal search for the defect's structures."]}}